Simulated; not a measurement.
{"formula": "Sc8CoNi2", "space_group": "C2/m", "property": "orbital make-up of the electronic states", "method": {"name": "r²SCAN, with Löwdin's projections of the states", "program": "our DFT code", "known_error": "In our tests on 61 crystals, our DFT code and VASP agreed within 0.05 eV on a centre and 1 point on a share nine times in ten, but another choice of orbitals often changes a share by 10 to 60% of itself, and typically moves a centre by 0.1 eV, or by 0.3 for an early metal's d and 0.7 for a metal's p."}, "notes": ["Our DFT code projects the states on free atoms' orbitals, made orthogonal by Löwdin's method, and our own script averages over energy, so counts and shares are approximate.", "A shell's centre is the mean energy of the middle 80% of its filled states, over all its element's atoms, and its marks are the means around their 10% and 90% points. Its count includes its share of the bonds, so a formally empty shell has one too.", "Energies are from the Fermi level, and states are counted down to −12 eV, or −17 for Sc 3d. A shell may have gaps between its marks, so its centre is a mean and needn't be a level. Weight in a distant band can pull a mark far out, and the centre too.", "Densities of states are of both spins, and are converged to about 5%, except beside narrow peaks and in dips. Those at the Fermi level are averaged over about 0.1 eV, so beside a steep edge they take in its tail.", "The rest of the states lies in shells that aren't named, such as most elements' outer s, or in no orbital, as between the atoms. Most metals' empty p shells aren't projected on, so their neighbours' counts and shares take in part of that weight.", "The d shell of Sc is wide enough to take in part of the neighbours' states, so its weight in the filled states and at the Fermi level can be too high.", "The remaining notes are on the crystal's structure and ground state.", "r²SCAN puts the magnetic metals Cr, Fe and Co too low in energy beside many of their compounds, so one that has been made can seem unstable, most of all where that element is among its competing phases.", "r²SCAN can give a metal moments that are too large, or that the real one lacks, and can choose the wrong order."], "caution": "The crystal's structure or ground state is in some doubt; see the notes after the results.", "values": {"filled_shells": {"Sc 3d": {"electrons_per_atom": 1.9, "centre_eV": -1.3, "lower_mark_eV": -2.8, "upper_mark_eV": -0.2}, "Co 3d": {"electrons_per_atom": 7.9, "centre_eV": -1.89, "lower_mark_eV": -2.7, "upper_mark_eV": -1.1}, "Ni 3d": {"electrons_per_atom": 8.8, "centre_eV": -2.03, "lower_mark_eV": -2.4, "upper_mark_eV": -1.4}}, "states_at_the_fermi_level_per_eV_per_atom": 0.81, "mean_states_per_eV_per_atom_in_ranges_from_the_fermi_level": {"−1.5 to 0 eV": 0.96, "−0.3 to 0 eV": 1.17, "0 to 0.3 eV": 0.59, "0 to 1.5 eV": 1.12}, "shares_at_the_fermi_level_percent": {"Sc 3d": 67, "Ni 3d": 7, "Co 3d": 2, "the rest": 24}, "states_at_the_fermi_level_per_eV_per_atom_of_its_element": {"Sc 3d": 0.74, "Co 3d": 0.21, "Ni 3d": 0.31}}, "structure": {"cell": {"a": 15.629, "b": 4.671, "c": 6.19, "beta": 108.97}, "sites": [["Sc", "4i", 0.0968, 0, 0.4467], ["Sc", "4i", 0.1696, 0, 0.9714], ["Sc", "4i", 0.3036, 0, 0.6923], ["Sc", "4i", 0.4676, 0, 0.2068], ["Co", "2a", 0, 0, 0], ["Ni", "4i", 0.318, 0, 0.304]], "relaxed_in": "r²SCAN", "starting_structure": "a calculated one from the Alexandria database"}, "ground_state": {"method": "r²SCAN", "program": "our DFT code", "energy_above_hull_meV_per_atom": 3, "magnetic_order": "ferrimagnetic", "kind_of_order_is_decided_in_this_method": false}, "notes_on_the_results": {"notes": ["Within 1.5 eV of the Fermi level the density of states, per eV and atom and averaged over about 0.1 eV, is highest (2.11) at +1.40 eV. Within 1.5 eV of the Fermi level it is lowest (0.56) at +0.15 eV.", "The remaining notes are on the crystal's structure and ground state.", "The magnetic order is undecided, since the lowest states are too close to rank with confidence."]}, "run_times": {"this_property": ["Our DFT code, r²SCAN single point with density of states (11 atoms, 384 k-points, 2,475-point k-mesh for the density of states, spin-polarised): 3.3 min on 16 vCPUs (AMD EPYC)."]}}